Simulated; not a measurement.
{"formula": "Sr3FeO4F", "space_group": "I4/mcm", "property": "band gap", "method": {"name": "HSE06, without phonons or spin–orbit coupling", "program": "dft", "known_error": "In our tests on 44 magnetic insulators of 3d metals, HSE06 missed the measured gap, mostly an edge of absorption, by 0.7 eV on average, and was usually too wide."}, "notes": ["Excitations within a partly filled d shell can absorb light far below this gap.", "Coordinates of k are in the reciprocal axes of the conventional cell.", "The remaining notes are on the crystal's structure and ground state.", "r²SCAN+U can choose the wrong magnetic order, or give one to a crystal that really has none."], "structure": {"cell": {"a": 6.775, "c": 11.459}, "sites": [["Sr", "4a", 0, 0, 0.25], ["Sr", "8h", 0.165, 0.665, 0], ["Fe", "4b", 0, 0.5, 0.25], ["O", "16l", 0.1495, 0.6495, 0.3564], ["F", "4c", 0, 0, 0]], "relaxed_in": "r²SCAN+U (U = 2.5 eV on Fe)", "starting_structure": "a guess, made by putting other elements into another crystal's structure, and relaxing or resizing it with learned potentials"}, "values": {"band_gap_eV": 4.46, "gap_type": "indirect, but nearly direct", "valence_top_at": "zone-boundary point k = (0.5, 0.5, 0)", "conduction_bottom_at": "Γ", "least_direct_gap_eV": 4.48, "least_direct_gap_at": "Γ", "sizes_of_the_largest_moments_within_atomic_spheres_μB": {"Fe": 3.74, "O": 0.18}}, "ground_state": {"method": "r²SCAN+U", "program": "dft", "energy_above_hull_meV_per_atom": 12, "band_gap_eV": 3.33, "magnetic_order": "antiferromagnetic"}, "run_times": {"this_property": ["HSE06 single point with band energies (18 atoms, 3×3×3 k-mesh, bands at 5 k-points, spin-polarised): 45 s on 16 vCPUs (AMD EPYC)."]}}